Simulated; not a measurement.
{"formula": "C4H20MnN2O10S2", "space_group": "P-1", "property": "electric field gradients and quadrupole couplings", "method": {"name": "r²SCAN+U+rVV10 (U = 1.7 eV on Mn)", "program": "dft", "known_error": "In our tests on 74 crystals, none a known magnet or with a U, 83 quadrupole couplings lay typically 10% from the measured ones, but small ones can be far off, and in four salts with nearly degenerate d orbitals Fe's Mössbauer splittings were mostly 1.6 to 3 times too large."}, "notes": ["The gradients are for atoms at rest. Vzz is the tensor's principal value of largest size. A coupling is the size of eQVzz/h, for the isotope's tabulated quadrupole moment Q (Stone, IAEA, INDC(NDS)-0833, 2021). A site's number counts its element's sites in the structure's order.", "The gradients are those of the magnetic state, whose order, uneven filling of the orbitals or slight distortion can give a site a gradient or an asymmetry that the structure's symmetry forbids. Where it makes a site's atoms differ, the largest is given. An NQR line leaves out the hyperfine field of that order, which would split it.", "Our tests had no ²H, and no ¹⁴N in a molecule. Where water or a CH₃, NH₃ or NH₄ group turns, a measured coupling is an average, and can be far smaller.", "The remaining notes are on the crystal's structure and ground state.", "In our tests on oxides of divalent Mn or Ni, the gap in r²SCAN with a U was mostly too narrow, by up to 1.8 eV.", "r²SCAN+U+rVV10 can choose the wrong magnetic order, or give one to a crystal that really has none."], "caution": "Some of these results are doubtful; see the notes after them.", "values": {"sites": {"N": {"Vzz_1e21_V_per_m2": -3.18, "asymmetry": 0.87, "isotope": "14N", "quadrupole_coupling_size_MHz": 1.57, "highest_NQR_line_MHz": 1.52}, "H1": {"Vzz_1e21_V_per_m2": 2.66, "asymmetry": 0.08, "isotope": "2H", "quadrupole_coupling_size_MHz": 0.184, "highest_NQR_line_MHz": 0.141}, "H2": {"Vzz_1e21_V_per_m2": 2.08, "asymmetry": 0.04, "isotope": "2H", "quadrupole_coupling_size_MHz": 0.144, "highest_NQR_line_MHz": 0.109}, "H3": {"Vzz_1e21_V_per_m2": 2.9, "asymmetry": 0.17, "isotope": "2H", "quadrupole_coupling_size_MHz": 0.201, "highest_NQR_line_MHz": 0.159}, "H4": {"Vzz_1e21_V_per_m2": 3.42, "asymmetry": 0.13, "isotope": "2H", "quadrupole_coupling_size_MHz": 0.236, "highest_NQR_line_MHz": 0.185}, "H5": {"Vzz_1e21_V_per_m2": 2.63, "asymmetry": 0.07, "isotope": "2H", "quadrupole_coupling_size_MHz": 0.182, "highest_NQR_line_MHz": 0.139}, "H6": {"Vzz_1e21_V_per_m2": 2.6, "asymmetry": 0.06, "isotope": "2H", "quadrupole_coupling_size_MHz": 0.18, "highest_NQR_line_MHz": 0.138}, "H7": {"Vzz_1e21_V_per_m2": 2.16, "asymmetry": 0.02, "isotope": "2H", "quadrupole_coupling_size_MHz": 0.149, "highest_NQR_line_MHz": 0.113}, "H8": {"Vzz_1e21_V_per_m2": 2.63, "asymmetry": 0.07, "isotope": "2H", "quadrupole_coupling_size_MHz": 0.182, "highest_NQR_line_MHz": 0.139}, "H9": {"Vzz_1e21_V_per_m2": 3.39, "asymmetry": 0.12, "isotope": "2H", "quadrupole_coupling_size_MHz": 0.234, "highest_NQR_line_MHz": 0.183}, "H10": {"Vzz_1e21_V_per_m2": 3.27, "asymmetry": 0.11, "isotope": "2H", "quadrupole_coupling_size_MHz": 0.226, "highest_NQR_line_MHz": 0.176}, "Mn": {"Vzz_1e21_V_per_m2": 0.78, "asymmetry": 0.96, "Vzz_axis": "at 86° to its shortest bond (to O)", "isotope": "55Mn", "quadrupole_coupling_size_MHz": 6.25, "highest_NQR_line_MHz": 1.66}, "C1": {"Vzz_1e21_V_per_m2": 3.48, "asymmetry": 0.36}, "C2": {"Vzz_1e21_V_per_m2": 3.55, "asymmetry": 0.42}, "O1": {"Vzz_1e21_V_per_m2": -13.3, "asymmetry": 0.73, "isotope": "17O", "quadrupole_coupling_size_MHz": 8.22, "highest_NQR_line_MHz": 2.27}, "O2": {"Vzz_1e21_V_per_m2": 12.5, "asymmetry": 0.26, "isotope": "17O", "quadrupole_coupling_size_MHz": 7.76, "highest_NQR_line_MHz": 2.3}, "O3": {"Vzz_1e21_V_per_m2": 12.5, "asymmetry": 0.19, "isotope": "17O", "quadrupole_coupling_size_MHz": 7.76, "highest_NQR_line_MHz": 2.31}, "O4": {"Vzz_1e21_V_per_m2": -12.2, "asymmetry": 0.89, "isotope": "17O", "quadrupole_coupling_size_MHz": 7.53, "highest_NQR_line_MHz": 2.03}, "O5": {"Vzz_1e21_V_per_m2": 12.2, "asymmetry": 0.08, "isotope": "17O", "quadrupole_coupling_size_MHz": 7.55, "highest_NQR_line_MHz": 2.26}, "S": {"Vzz_1e21_V_per_m2": -21.0, "asymmetry": 0.02, "isotope": "33S", "quadrupole_coupling_size_MHz": 35.3, "highest_NQR_line_MHz": 17.6}}}, "structure": {"cell": {"a": 5.413, "b": 6.613, "c": 9.799, "alpha": 106.69, "beta": 96.28, "gamma": 100.02}, "sites": [["N", "2i", 0.0968, 0.9025, 0.3734], ["H", "2i", 0.0165, 0.3871, 0.5798], ["H", "2i", 0.0588, 0.1279, 0.7097], ["H", "2i", 0.1019, 0.6489, 0.8029], ["H", "2i", 0.1693, 0.4544, 0.1652], ["H", "2i", 0.2149, 0.8146, 0.5558], ["H", "2i", 0.2006, 0.2166, 0.3611], ["H", "2i", 0.2403, 0.8447, 0.3199], ["H", "2i", 0.3465, 0.1773, 0.5213], ["H", "2i", 0.4383, 0.5222, 0.7478], ["H", "2i", 0.467, 0.7713, 0.7767], ["Mn", "1a", 0, 0, 0], ["C", "2i", 0.0407, 0.785, 0.4787], ["C", "2i", 0.17, 0.1403, 0.4445], ["O", "2i", 0.0509, 0.3188, 0.1551], ["O", "2i", 0.2376, 0.1131, 0.857], ["O", "2i", 0.3423, 0.9726, 0.129], ["O", "2i", 0.3565, 0.6299, 0.7213], ["O", "2i", 0.4217, 0.688, 0.2248], ["S", "2i", 0.4767, 0.7813, 0.1004]], "relaxed_in": "r²SCAN+U+rVV10 (U = 1.7 eV on Mn)", "starting_structure": "a measured one from the Crystallography Open Database"}, "ground_state": {"method": "r²SCAN+U+rVV10", "program": "dft", "energy_above_hull_meV_per_atom": 105, "magnetic_order": "antiferromagnetic"}, "notes_on_the_results": {"notes": ["By Löwdin's projections, Mn's d orbitals hold 5.19 electrons, and dxy + dx²−y² − (dxz + dyz)/2 − dz² is 0.00, with z along the axis of Vzz. These counts move charge from anions to cations, so they compare only between sites with like neighbours, and to about 0.03 electron. A positive imbalance makes Vzz more positive, but uneven p orbitals, which aren't counted, often outweigh it.", "Where the asymmetry is near 1, Vzz's sign and axis say little."]}, "run_times": {"this_property": ["r²SCAN+U+rVV10 single point with electric field gradients (78 atoms, 72 k-points, spin-polarised): 67 s on 16 vCPUs (AMD EPYC).", "r²SCAN+U+rVV10 single point (78 atoms, 72 k-points, spin-polarised): 89 s on 16 vCPUs (AMD EPYC).", "Together these used 42 vCPU-minutes."]}}